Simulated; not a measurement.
{"formula": "LiSc3Pa3S8", "space_group": "R-3m", "property": "relaxed structure and formation energy", "method": {"name": "r²SCAN", "program": "dft", "known_error": "On compounds of Pa to Cm in our tests, with or without rVV10, it missed over 50 measured formation enthalpies by 0.07 to 0.08 eV per atom and 147 volumes by 2.2% on average. Its competing phases and elements may have used any of our builds. Put on one zero, their energies agreed within 0.13 meV per atom in nine of ten, but about one magnetic run in fifty ended in another state."}, "notes": ["A learned potential took the relaxation's first steps, and DFT finished it. No distortion of lower symmetry was looked for, except any that an order of spins or orbitals brings, so the crystal may be unstable against one.", "The values with spin–orbit coupling rest on a further run, with no atom moved and the spins started along c. All the others leave it out. With Pa to Cm we haven't tested the coupling's effect on the formation energy against measurement, and it can differ much between functionals and between programs.", "The hull is built from a list of measured and predicted phases of these elements, in the same method. Most of those were relaxed by a learned potential and then loosely by DFT, which in a few left the potential's cell as it was.", "In our tests the cohesive energies of 22 transition metals missed by 0.4 eV per atom on average, and a compound carries its elements' errors in proportion.", "In our tests the cohesive energies of Th to Cm missed by up to 1 eV per atom.", "The states at the Fermi level are averaged over about 0.1 eV.", "A label such as S1 counts that element's sites, in the structure's order.", "The formation energy is relative to bcc Li, hcp Sc (ferromagnetic in r²SCAN, unlike the real metal; the moments lower that metal by about 40 meV per Sc atom), tetragonal Pa and orthorhombic S₈.", "Our list of phases has no other structure of this formula, so none was compared.", "Few compounds of Pa have been made, so a missing competing phase is likelier than usual.", "A partly filled 5f shell has several states in r²SCAN, and a calculation can end in one that is up to 0.1 eV per atom above the lowest, with another gap and another ranking of the magnetic orders. In our tests, r²SCAN's volumes for metals with moments on uranium, plutonium or americium ran from 6% too small to 15% too large.", "Protactinium has no stable isotope, so this crystal is radioactive.", "DFT can miss strong correlation in the 5f bands of protactinium, so the real states at the Fermi level may be quite different.", "r²SCAN can give a metal moments that are too large, or that the real one lacks, and can choose the wrong order."], "caution": "Some of these results are doubtful; see the notes after them.", "structure": {"cell": {"a": 7.476, "c": 19.052}, "sites": [["Li", "3a", 0, 0, 0], ["Sc", "9e", 0.5, 0, 0], ["Pa", "9d", 0.5, 0, 0.5], ["S", "6c", 0, 0, 0.2578], ["S", "18h", 0.1644, 0.8356, 0.5889]], "relaxed_in": "r²SCAN", "before_relaxation": {"source": "a calculated one from the Alexandria database", "space_group": "R-3m", "cell": {"a": 7.475, "c": 18.802}, "sites": [["Li", "3a", 0, 0, 0], ["Sc", "9e", 0.5, 0, 0], ["Pa", "9d", 0.5, 0, 0.5], ["S", "6c", 0, 0, 0.2572], ["S", "18h", 0.1646, 0.8354, 0.5878]]}}, "values": {"formation_energy_eV_per_atom": -1.952, "energy_above_hull_meV_per_atom": 34, "cohesive_energy_eV_per_atom": 5.71, "band_gap_eV": 0.0, "states_at_fermi_level_per_eV_per_atom": 0.23, "unenhanced_sommerfeld_coefficient_mJ_per_K2_per_mol_of_atoms": 0.55, "density_g_per_cm3": 5.9, "volume_Å3_per_atom": 20.49, "magnetic_order": "ferromagnetic", "kind_of_order_is_decided_in_this_method": true, "net_moment_μB_per_formula_unit": 3.68, "formation_energy_with_spin_orbit_eV_per_atom": -1.95, "band_gap_with_spin_orbit_eV": 0.0, "states_at_fermi_level_with_spin_orbit_per_eV_per_atom": 0.26, "dimensions_of_bonding": 3, "is_polar": false, "nearest_neighbours_Å": {"Sc–S": 2.59, "Li–S": 2.64, "Pa–S": 2.76}, "neighbours": {"Li": "6 S at 2.64 Å [LiS₆ octahedron]", "Sc": "6 S (2 at 2.59 and 4 at 2.61 Å) [ScS₆ octahedron]", "Pa": "6 S (4 at 2.76 and 2 at 2.77 Å) [PaS₆ octahedron, angles 85 to 95°]", "S1": "3 Sc at 2.59 Å and 3 Pa at 2.77 Å", "S2": "2 Sc at 2.61 Å, 1 Li at 2.64 Å and 2 Pa at 2.76 Å"}, "shortest_distances_of_other_pairs_Å": {"Li–Sc": 3.74, "Sc–Sc": 3.74, "Pa–Pa": 3.74, "Li–Pa": 3.84, "Sc–Pa": 3.84}, "lowest_mixture_of_other_formulas": [{"formula": "Li3Sc5S8", "space_group": "R-3m", "share_of_atoms": 0.356, "formation_energy_eV_per_atom": -2.065, "structure_is_from": "Alexandria"}, {"formula": "Pa2S3", "space_group": "Pnma", "share_of_atoms": 0.244, "formation_energy_eV_per_atom": -1.901, "structure_is_by_analogy": true}, {"formula": "PaS", "space_group": "Fm-3m", "share_of_atoms": 0.204, "formation_energy_eV_per_atom": -1.733, "structure_is_by_analogy": true}, {"formula": "Sc5S6", "space_group": "C2/m", "share_of_atoms": 0.196, "formation_energy_eV_per_atom": -2.213, "structure_is_from": "Alexandria"}], "energy_above_that_mixture_meV_per_atom": 34}, "notes_on_the_results": {"notes": ["Through its 6 S, Li shares edges with 6 Sc and 6 Pa. Through its 6 S, Sc shares edges with 2 Li, 4 Sc and 4 Pa, and corners with 6 Pa. Through its 6 S, Pa shares edges with 2 Li, 4 Sc and 4 Pa, and corners with 6 Sc.", "The moments on protactinium are the spins alone, without the orbital moment, which opposes the spin and is usually as large or larger. The real moments on protactinium, and their order, may be quite different, and in many such metals they vanish."]}, "run_times": {"relaxation_and_ground_state": ["The learned potential PET-MAD, first guess at the structure, which DFT may not use (15 atoms): 16 s on 4 vCPUs (AMD EPYC).", "r²SCAN single point, 4 runs (15 atoms): from 12 s (5×5×5 k-mesh, light settings) to 22 s (5×5×5 k-mesh, spin-polarised, light settings) on 4 vCPUs (Intel Xeon), summing to 70 s.", "r²SCAN single point, 11 runs (spin-polarised): from 16 s (15 atoms, 196 k-points, light settings) to 82 s (30 atoms, 64 k-points, light settings) on 16 vCPUs (Intel Xeon), summing to 8.0 min.", "r²SCAN relaxation, 3 runs (spin-polarised, 4 steps): from 20 s (15 atoms, 5×5×5 k-mesh) to 1.8 min (30 atoms, 200 k-points) on 16 vCPUs (Intel Xeon), summing to 2.5 min.", "r²SCAN single point with band energies (15 atoms, 400 k-points, bands at 101 k-points, spin-polarised): 44 s on 16 vCPUs (Intel Xeon).", "r²SCAN single point with density of states (15 atoms, 4×4×4 k-mesh, 8×8×8 k-mesh for the density of states, spin-polarised): 16 s on 16 vCPUs (Intel Xeon).", "r²SCAN+SOC single point with density of states (15 atoms, 4×4×4 k-mesh, 8×8×8 k-mesh for the density of states): 74 s on 16 vCPUs (Intel Xeon).", "Together these used 3.5 vCPU-hours."]}}